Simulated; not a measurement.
{"formula": "Na2MnGeCl6", "space_group": "R3", "property": "effective masses", "method": {"name": "r²SCAN+U without spin–orbit coupling or phonons, as the bare bands' conductivity masses, averaged over each edge's carriers at 300 K", "program": "The DFT code and BoltzTraP2 26.3.1", "known_error": "We have no test on magnets, whose masses depend strongly on the functional and the U."}, "notes": ["A carrier's mass is the harmonic mean over directions.", "The distance to the next band is the least at one k-point, among the states within 0.1 eV of the edge.", "The masses are averaged over magnetic domains.", "The moments are held in their order, which a real crystal may have lost at 300 K. Another order, even of nearly the same energy, can halve or double a heavy mass.", "These masses can depend strongly on the U, and with the same U two codes differed by a quarter in one of our tests. Real carriers in such a crystal may hop as small polarons, which are left out.", "The remaining notes are on the crystal's structure and ground state.", "In our tests on five chlorides and bromides, the gap in r²SCAN with a U was up to 1.5 eV too narrow.", "r²SCAN+U can choose the wrong magnetic order, or give one to a crystal that really has none."], "structure": {"cell": {"a": 6.776, "c": 18.209}, "sites": [["Na", "3a", 0, 0, 0], ["Na", "3a", 0, 0, 0.4941], ["Mn", "3a", 0, 0, 0.6986], ["Ge", "3a", 0, 0, 0.2011], ["Cl", "9b", 0.0008, 0.37, 0.4339], ["Cl", "9b", 0.05, 0.6999, 0.2723]], "relaxed_in": "r²SCAN+U (U = 1.7 eV on Mn)", "starting_structure": "a calculated one from the Alexandria database"}, "values": {"electron_mass_mₑ": 2.0, "electron_masses_by_direction_mₑ": {"in the ab plane": 2.3, "along c": 1.6}, "electron_density_of_states_mass_mₑ": 4.8, "effective_density_of_conduction_states_at_300_K_per_cm3": 2.6e+20, "distance_to_the_next_conduction_band_of_its_spin_eV": 0.11, "hole_mass_mₑ": 2.4, "hole_masses_by_direction_mₑ": {"in the ab plane": 2.9, "along c": 1.9}, "hole_density_of_states_mass_mₑ": 2.4, "effective_density_of_valence_states_at_300_K_per_cm3": 9.3e+19, "distance_to_the_next_valence_band_of_its_spin_eV": 0.19}, "ground_state": {"method": "r²SCAN+U", "program": "dft", "energy_above_hull_meV_per_atom": 44, "magnetic_order": "antiferromagnetic"}, "notes_on_the_results": {"notes": ["The magnetic cell is twice as large as the crystal's primitive cell. That folds the bands, so the next band can be the same one, brought from another wavevector."]}, "run_times": {"this_property": ["r²SCAN+U single point with band energies, 5 runs (20 atoms, 100 k-points, spin-polarised): from 56 s (bands at 56 k-points) to 4.2 min (bands at 320 k-points) on 16 vCPUs, summing to 10 min.", "BoltzTraP2, band interpolation and Boltzmann transport (20 atoms, 14 bands, 586 irreducible k-points): 7 s on 4 vCPUs (AMD EPYC).", "Together these used 2.8 vCPU-hours."]}}